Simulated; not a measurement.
{"formula": "Y6ZnGe2S14", "space_group": "P3", "property": "piezoelectric response", "method": {"name": "r²SCAN, from the Berry phases and stresses of strained cells, the Born charges and the vibrations at Γ, at 0 K", "program": "dft", "known_error": "In our tests of r²SCAN on three crystals like wurtzite, d₃₃ was 2 to 20% from the measured one, and a soft crystal's coefficients, or those whose electrons' and atoms' parts largely cancel, can be much further off."}, "notes": ["The coefficients are the independent ones of one domain, in Voigt's notation, with x along a and y in the plane of a and b. e is for a held strain, and d for a free crystal. Both change sign in the inverted crystal.", "The remaining notes are on the crystal's structure and ground state.", "The gap in r²SCAN is typically 20 to 30% too narrow, by our tests."], "values": {"largest_longitudinal_e_C_per_m2": 1.98, "largest_longitudinal_d_pC_per_N": 84.2, "largest_shear_d_pC_per_N": 89.2, "size_of_hydrostatic_d_pC_per_N": 23.3, "largest_longitudinal_g_mV_m_per_N": 238, "largest_thickness_coupling_k2_percent": 26.4, "largest_shear_thickness_coupling_k2_percent": 30.5, "largest_clamped_film_e31f_C_per_m2": 2.07, "largest_harvesting_figure_GPa": 17.4, "e_C_per_m2": {"e11": -0.06, "e14": 0.06, "e15": 0.1, "e22": -0.05, "e31": 0.25, "e33": -1.98}, "d_pC_per_N": {"d11": -0.9, "d14": 1.6, "d15": 2.2, "d22": -0.6, "d31": 30.4, "d33": -84.2}, "elastic_constants_GPa": {"C11": 116, "C12": 43.5, "C13": 54.9, "C33": 63.2, "C44": 42.2, "C14": 4.0, "C15": -1.5}}, "structure": {"cell": {"a": 9.746, "c": 5.917}, "sites": [["Y", "3d", 0.1428, 0.3592, 0], ["Y", "3d", 0.3591, 0.2178, 0.5086], ["Zn", "1a", 0, 0, 0.2921], ["Ge", "1b", "1/3", "2/3", 0.4222], ["Ge", "1c", "2/3", "1/3", 0.9335], ["S", "1b", "1/3", "2/3", 0.7943], ["S", "1c", "2/3", "1/3", 0.3043], ["S", "3d", 0.1015, 0.251, 0.5592], ["S", "3d", 0.0963, 0.5727, 0.2647], ["S", "3d", 0.2483, 0.1457, 0.0785], ["S", "3d", 0.5227, 0.0965, 0.7744]], "relaxed_in": "r²SCAN", "starting_structure": "a calculated one from the Materials Project"}, "ground_state": {"method": "r²SCAN", "program": "dft", "energy_above_hull_meV_per_atom": 11, "magnetic_order": "none"}, "notes_on_the_results": {"notes": ["The longitudinal e is largest in size along c, at −1.98 C/m². Of that, −0.08 comes from the electrons with the atoms held, and −1.90 from the atoms' shifts, to which the vibration at 156 cm⁻¹ (45% S, 45% Y and 10% Ge, by kinetic energy) gives −1.23.", "A plate's most nearly longitudinal thickness vibration has a coupling k² of up to 26.4%, with the plate's normal along c. Along it, the static permittivity with the cell held is 19.5, and the stiffness against stretching is 63 GPa. A shear thickness vibration's k² is up to 30.5%, with the normal along (x, y, z) = (0.40, 0.40, 0.82). Its motion is along (x, y, z) = (−0.46, −0.52, 0.72), with an e of 1.07 C/m² in size and a stiffness at zero field of 16.2 GPa. The static permittivity along that normal is 18.2.", "In a film that its substrate holds in the plane, the transverse coefficient e₃₁,f, which is the charge on its faces for a stretch in the plane, is up to 2.07 C/m² in size, with the film's normal along (x, y, z) = (0.00, −0.35, 0.94). With that normal, e₃₁,f is +2.07 C/m² for a stretch along (x, y, z) = (1.00, 0.00, 0.00), against +1.48 for one across that. Of the +2.07, +0.08 comes from the electrons with the atoms held, and +1.99 from the atoms' shifts, to which the vibration at 156 cm⁻¹ (45% S, 45% Y and 10% Ge, by kinetic energy) gives +1.31. The harvesting figure e₃₁,f²/ε is up to 17.4 GPa, with the normal along (x, y, z) = (0.00, −0.30, 0.95), where e₃₁,f is 2.06 C/m² in size and the film's relative permittivity is 27.6.", "In size, the largest longitudinal d is 84.2 pC/N, along c. The largest voltage coefficient g of a plate with electrodes on its faces, which is d over the free crystal's permittivity, both along its normal, is 238 mV m/N, along c. The largest shear coefficient of any cut is 89.2 pC/N in size, with the field along (x, y, z) = (−0.58, 0.00, 0.82), and the shear in a plane that contains the field. The hydrostatic coefficient, which is the polarisation that an equal pressure on all sides gives, is 23.3 pC/N in size. For a field along the polar axis, in whichever sense gives the larger result, the least of the three principal strain coefficients is −30.4 pC/N."]}, "run_times": {"this_property": ["r²SCAN DFPT Γ-point phonons, permittivity and Born charges with their ground state (23 atoms, 36 k-points, further k-points of its own for the field's response): 83 s on 16 vCPUs (AMD EPYC).", "r²SCAN single point with Berry-phase polarisation (23 atoms, 45 k-points): 37 s on 4 vCPUs (Intel Xeon).", "r²SCAN single point with Berry-phase polarisation, 4 runs (23 atoms, 45 k-points): 20 to 32 s each on 16 vCPUs (Intel Xeon), summing to 1.8 min.", "Together these used 53 vCPU-minutes."]}}